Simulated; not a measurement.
{"material": "amorphous SiO₂/largely crystalline HfO₂ with an oxide layer of 75% B and 25% Ti", "family": "dipole layers between amorphous silica and largely crystalline hafnia", "design": {"dopant": "B", "codopant": "Ti", "share": 25}, "added_cations_1e14_per_cm2": {"B": 5.44, "Ti": 1.81}, "method": "Learned potentials made this structure. NEP89 quenched the two films, and PET-MAD relaxed them, and then, with every mass set to 25 u, melted the middle of the stack at 5000 K, held it at 3200 K for 4.5 ps, cooled it to 1400 K in 9 ps and then to 100 K, and relaxed it. r²SCAN at 500 eV (PAW, Γ point, dipole correction) then relaxed it for up to 12 steps, towards 0.12 eV/Å. Atoms tagged 0 stayed where the potentials put them, and those tagged 2 moved as one body. The undoped stacks' and crystalline oxides' values were calculated beforehand in the DFT code, with the same PAW files. A threshold shift is the vacuum step of a blank, which is the same stack with a layer of HfO₂, less this stack's.", "check_against_measurements": "This method missed its check: for six elements, differences between mean shifts were 0.32 V off, where 0.25 was allowed and predicting no change gives 0.44. That supports a large change's direction, and not its size. The other quantities are unchecked. No measured shift was compared for B. Measured with Ti alone, in other stacks: about +0.25 V for 1 nm of its oxide (Maeng et al., Applied Physics Letters 96, 082905, 2010).", "limits": "There is no silicon channel, gate metal or fixed charge, and the layer was put at the interface by hand. The potentials have no explicit long-range electrostatics. PET-MAD's energies favour large dipoles more than r²SCAN's do, so it probably exaggerates differences between layers. The slab's free faces can set its gap. The melt's height is fixed by an assumed volume for each oxide, which the added thickness mostly repeats.", "note": "This is one small glass. Its step scatters from glass to glass by 0.6 to 1.2 V, depending on the layer, so only the mean of many is a prediction. A state's shares are as the DFT code divides it among the atoms, and another division would give other shares.", "zero_of_the_shifts": "The blank only adds HfO₂ to HfO₂, which should shift nothing, yet its vacuum step lies 0.26 ± 0.05 V from that of the stack with no layer, for an unknown cause. So the zero of these shifts is unsure by about that much, and those from the blank were mostly more negative than the measured ones. This layer's mean shift is negative from the blank and positive from the stack with no layer, so the calculation doesn't show which way it moves a threshold.", "threshold_shift_of_all_cells_V": {"mean": -0.088, "standard_error": 0.072, "cells": 128, "mean_from_the_stack_with_no_layer": 0.177}, "r2SCAN": {"vacuum_step_hafnia_less_silica_eV": -1.556, "slab_gap_eV": 3.89, "highest_filled_state_shares": {"O": 0.95, "Si": 0.0, "Hf": 0.05, "B": 0.0, "Ti": 0.0}, "lowest_empty_state_shares": {"O": 0.2, "Si": 0.0, "Hf": 0.05, "B": 0.02, "Ti": 0.73}, "threshold_shift_V": 0.095, "largest_force_left_eV_per_angstrom": 0.106, "dopants": {"B": {"effective_coordination_number": 2.99, "oxygen_bond_angstrom": 1.372, "share_of_its_oxygens_on_Si": 0.2, "share_of_its_oxygens_on_Hf": 0.47}, "Ti": {"effective_coordination_number": 4.06, "oxygen_bond_angstrom": 1.838, "share_of_its_oxygens_on_Si": 0.11, "share_of_its_oxygens_on_Hf": 0.67}}, "Si_O_Si_bridges": 46, "oxygens_on_one_Si": 4, "O_O_bonds": 0}, "structure_from_the_learned_potentials": {"cell_angstrom": [10.5, 10.5, 29.0], "elements": "O Si O O O O O O O O O O O Si Si Si O O Si Si O O O O Si Si O Si Si O Si O Si O O O O Si O Si Si O O O Si O O O O O Si O O O O O O O Si O Si O Si O O Si Si Si Si O O O Hf O O Hf Hf O O O O O O O O O O O O Hf O O O Hf O Hf O O O O O O Hf O Hf O O Hf Hf Hf O O Hf O O O Hf Hf O O O O Hf O Hf Hf O Hf O Hf O Hf O O Hf Hf O O O Hf O O O Hf O B O O B O B O O O B O O B O O O B Ti O Ti", "tags": "011001110001000011001101111100011001001110000010100101100001111000110011111211222221112122211112112122211122112122221122112121221122211222111212111111111111111111111", "positions_angstrom": [[9.02, 7.674, 6.202], [7.987, 7.938, 12.221], [3.31, 7.516, 10.749], [6.569, 7.898, 8.812], [5.704, 0.952, 7.854], [2.934, 9.099, 12.798], [7.234, 6.549, 12.571], [2.518, 1.72, 9.949], [7.184, 9.766, 6.264], [5.627, 4.313, 5.636], [6.888, 3.154, 7.521], [1.22, 3.213, 11.699], [9.786, 10.264, 6.162], [10.114, 6.482, 6.54], [3.222, 9.884, 6.482], [6.782, 3.162, 5.892], [7.447, 10.499, 15.527], [6.19, 8.488, 15.291], [4.653, 4.762, 6.902], [9.652, 3.538, 6.177], [5.669, 6.04, 10.528], [0.688, 7.495, 10.847], [3.261, 10.345, 8.034], [5.783, 2.696, 9.897], [5.986, 5.636, 12.071], [1.994, 6.848, 10.069], [2.173, 9.776, 10.284], [0.201, 7.002, 12.345], [9.175, 4.836, 8.799], [6.327, 1.685, 5.402], [5.993, 0.391, 6.33], [7.092, 10.219, 10.119], [3.295, 9.063, 11.232], [0.166, 2.249, 6.035], [3.303, 5.57, 6.477], [10.342, 5.429, 12.244], [5.41, 5.811, 7.868], [2.508, 6.942, 6.894], [4.748, 9.758, 11.115], [5.535, 2.724, 11.493], [7.698, 8.872, 9.454], [2.224, 7.022, 8.487], [3.272, 8.268, 6.402], [9.987, 6.098, 8.132], [8.67, 9.215, 6.693], [1.891, 0.118, 5.861], [8.349, 7.992, 10.64], [4.352, 3.371, 7.738], [6.131, 1.304, 12.052], [10.084, 5.055, 5.73], [0.534, 0.724, 6.564], [9.843, 4.223, 10.108], [1.067, 7.062, 6.183], [2.212, 1.179, 12.688], [6.265, 4.027, 12.127], [8.748, 9.251, 8.314], [8.274, 3.358, 5.321], [9.363, 3.619, 7.76], [5.638, 2.512, 8.327], [3.948, 2.884, 11.786], [6.233, 10.276, 11.501], [4.765, 5.993, 13.083], [0.56, 4.533, 11.106], [4.597, 10.316, 5.762], [0.81, 0.624, 8.194], [6.348, 6.304, 9.068], [2.482, 2.237, 11.496], [2.462, 8.086, 13.945], [2.168, 0.381, 9.084], [7.698, 5.417, 9.063], [7.03, 9.248, 12.522], [1.816, 5.265, 10.36], [2.066, 10.05, 19.578], [3.669, 7.33, 14.704], [5.733, 0.402, 18.568], [1.991, 0.808, 23.247], [1.78, 2.637, 18.837], [3.758, 8.948, 19.999], [3.74, 7.207, 23.678], [3.74, 10.014, 23.619], [7.239, 10.016, 23.627], [7.242, 1.957, 23.677], [3.741, 4.764, 23.624], [8.588, 1.765, 17.866], [7.517, 3.078, 20.012], [1.643, 4.658, 18.583], [8.981, 4.811, 21.671], [5.292, 7.195, 18.09], [8.99, 7.532, 21.863], [8.99, 0.81, 23.249], [5.489, 10.059, 21.665], [1.49, 6.868, 17.441], [1.482, 6.985, 13.312], [4.899, 2.2, 18.872], [0.626, 1.01, 19.342], [1.991, 6.059, 23.251], [0.574, 8.524, 19.917], [3.542, 6.313, 19.835], [8.98, 10.06, 21.665], [10.018, 6.31, 19.553], [7.239, 4.766, 23.632], [5.49, 4.81, 21.67], [5.492, 0.809, 23.251], [3.528, 2.607, 17.48], [4.482, 3.939, 16.16], [4.01, 3.615, 20.042], [3.741, 1.955, 23.677], [0.242, 3.395, 22.151], [8.787, 4.686, 19.436], [1.641, 6.487, 19.508], [1.988, 4.806, 21.669], [9.82, 8.556, 17.261], [3.743, 8.644, 22.148], [1.992, 2.28, 21.859], [5.491, 7.532, 21.865], [1.988, 10.055, 21.664], [8.712, 10.45, 17.035], [8.959, 8.085, 19.123], [0.239, 10.014, 23.617], [0.242, 7.207, 23.677], [0.89, 2.677, 16.92], [10.402, 3.269, 19.958], [0.241, 8.644, 22.147], [5.198, 2.42, 15.129], [7.241, 3.4, 22.154], [9.117, 1.498, 19.706], [7.242, 7.208, 23.679], [3.742, 3.396, 22.151], [7.248, 5.896, 19.485], [5.243, 5.394, 19.54], [0.243, 1.955, 23.676], [8.99, 6.061, 23.254], [5.493, 2.282, 21.865], [7.216, 8.513, 20.134], [5.616, 9.021, 19.118], [5.492, 6.06, 23.255], [8.991, 2.284, 21.863], [0.24, 4.765, 23.622], [2.256, 9.533, 17.68], [1.06, 4.898, 16.613], [5.503, 4.113, 17.947], [1.991, 7.529, 21.861], [9.456, 7.886, 12.917], [7.24, 8.649, 22.151], [5.2, 0.017, 14.7], [6.319, 9.866, 15.152], [5.275, 5.776, 15.443], [9.365, 4.692, 17.463], [9.053, 5.524, 16.384], [3.221, 1.205, 14.832], [0.66, 1.619, 16.008], [10.086, 5.676, 15.506], [7.866, 6.171, 16.336], [1.573, 8.866, 15.034], [4.593, 1.223, 14.856], [2.71, 4.602, 15.646], [3.184, 1.252, 19.53], [2.132, 1.377, 14.048], [7.347, 8.61, 17.645], [0.071, 0.45, 16.391], [8.913, 10.104, 19.085], [4.584, 6.373, 14.391], [6.455, 7.277, 16.596], [0.981, 1.784, 14.674], [1.095, 8.611, 16.739]]}, "structure_after_r2SCAN": {"cell_angstrom": [10.5, 10.5, 29.0], "elements": "O Si O O O O O O O O O O O Si Si Si O O Si Si O O O O Si Si O Si Si O Si O Si O O O O Si O Si Si O O O Si O O O O O Si O O O O O O O Si O Si O Si O O Si Si Si Si O O O Hf O O Hf Hf O O O O O O O O O O O O Hf O O O Hf O Hf O O O O O O Hf O Hf O O Hf Hf Hf O O Hf O O O Hf Hf O O O O Hf O Hf Hf O Hf O Hf O Hf O O Hf Hf O O O Hf O O O Hf O B O O B O B O O O B O O B O O O B Ti O Ti", "tags": "011001110001000011001101111100011001001110000010100101100001111000110011111211222221112122211112112122211122112122221122112121221122211222111212111111111111111111111", "positions_angstrom": [[9.02, 7.674, 6.202], [8.027, 7.94, 12.209], [3.337, 7.528, 10.743], [6.569, 7.898, 8.812], [5.704, 0.952, 7.854], [3.024, 9.096, 12.812], [7.298, 6.535, 12.552], [2.54, 1.733, 9.92], [7.184, 9.766, 6.264], [5.627, 4.313, 5.636], [6.888, 3.154, 7.521], [1.248, 3.213, 11.689], [9.786, 10.264, 6.162], [10.114, 6.482, 6.54], [3.222, 9.884, 6.482], [6.782, 3.162, 5.892], [7.619, 10.486, 15.611], [6.359, 8.481, 15.348], [4.653, 4.762, 6.902], [9.652, 3.538, 6.177], [5.685, 6.041, 10.533], [0.725, 7.51, 10.851], [3.261, 10.345, 8.034], [5.809, 2.684, 9.891], [6.045, 5.626, 12.062], [2.02, 6.857, 10.07], [2.194, 9.794, 10.301], [0.249, 7.021, 12.352], [9.175, 4.836, 8.799], [6.327, 1.685, 5.402], [5.993, 0.391, 6.33], [7.114, 10.223, 10.122], [3.33, 9.075, 11.231], [0.166, 2.249, 6.035], [3.303, 5.57, 6.477], [10.396, 5.448, 12.251], [5.41, 5.811, 7.868], [2.508, 6.942, 6.894], [4.783, 9.76, 11.097], [5.564, 2.727, 11.483], [7.7, 8.87, 9.453], [2.224, 7.022, 8.487], [3.272, 8.268, 6.402], [9.987, 6.098, 8.132], [8.67, 9.215, 6.693], [1.891, 0.118, 5.861], [8.366, 7.986, 10.626], [4.352, 3.371, 7.738], [6.133, 1.303, 12.058], [10.084, 5.055, 5.73], [0.534, 0.724, 6.564], [9.862, 4.248, 10.114], [1.067, 7.062, 6.183], [2.313, 1.176, 12.646], [6.326, 4.016, 12.106], [8.748, 9.251, 8.314], [8.274, 3.358, 5.321], [9.363, 3.619, 7.76], [5.638, 2.512, 8.327], [3.978, 2.932, 11.75], [6.26, 10.276, 11.503], [4.849, 5.967, 13.105], [0.588, 4.542, 11.107], [4.597, 10.316, 5.762], [0.81, 0.624, 8.194], [6.348, 6.304, 9.068], [2.523, 2.257, 11.466], [2.558, 8.077, 13.954], [2.168, 0.381, 9.084], [7.698, 5.417, 9.063], [7.061, 9.242, 12.519], [1.845, 5.275, 10.365], [2.359, 9.996, 19.599], [3.759, 7.302, 14.712], [6.009, 0.352, 18.577], [2.302, 0.756, 23.274], [2.018, 2.56, 18.81], [4.058, 8.912, 20.019], [4.051, 7.155, 23.705], [4.051, 9.962, 23.646], [7.55, 9.964, 23.654], [7.553, 1.905, 23.704], [4.051, 4.712, 23.651], [8.833, 1.71, 17.947], [7.812, 3.034, 20.056], [1.924, 4.588, 18.626], [9.291, 4.759, 21.698], [5.579, 7.134, 18.133], [9.3, 7.48, 21.89], [9.3, 0.758, 23.276], [5.8, 10.007, 21.692], [1.784, 6.797, 17.507], [1.527, 7.022, 13.323], [5.155, 2.158, 18.838], [0.9, 0.928, 19.35], [2.302, 6.007, 23.278], [0.868, 8.469, 19.965], [3.859, 6.254, 19.888], [9.29, 10.008, 21.692], [10.32, 6.246, 19.6], [7.549, 4.715, 23.659], [5.8, 4.759, 21.697], [5.802, 0.757, 23.278], [3.765, 2.598, 17.469], [4.719, 3.927, 16.158], [4.372, 3.549, 20.069], [4.051, 1.903, 23.704], [0.552, 3.343, 22.178], [9.088, 4.617, 19.46], [1.946, 6.385, 19.581], [2.299, 4.754, 21.696], [10.083, 8.497, 17.325], [4.053, 8.593, 22.175], [2.302, 2.228, 21.886], [5.801, 7.48, 21.892], [2.299, 10.003, 21.691], [8.931, 10.398, 17.088], [9.242, 8.014, 19.172], [0.549, 9.962, 23.644], [0.552, 7.155, 23.704], [1.116, 2.647, 16.919], [10.702, 3.199, 19.984], [0.552, 8.592, 22.174], [5.472, 2.42, 15.141], [7.551, 3.348, 22.181], [9.397, 1.412, 19.761], [7.553, 7.156, 23.706], [4.052, 3.344, 22.178], [7.568, 5.848, 19.508], [5.554, 5.332, 19.556], [0.553, 1.904, 23.703], [9.3, 6.009, 23.281], [5.804, 2.23, 21.892], [7.492, 8.453, 20.16], [5.907, 8.976, 19.14], [5.802, 6.008, 23.282], [9.301, 2.232, 21.89], [0.55, 4.713, 23.649], [2.494, 9.493, 17.698], [1.308, 4.873, 16.648], [5.766, 4.079, 17.931], [2.301, 7.477, 21.888], [9.496, 7.904, 12.907], [7.551, 8.597, 22.178], [5.37, 0.009, 14.759], [6.488, 9.862, 15.228], [5.442, 5.802, 15.448], [9.628, 4.697, 17.481], [9.31, 5.517, 16.395], [3.453, 1.318, 14.725], [0.845, 1.597, 16.004], [10.359, 5.689, 15.535], [8.106, 6.131, 16.32], [1.727, 8.862, 15.084], [4.817, 1.253, 14.843], [2.941, 4.584, 15.667], [3.452, 1.214, 19.508], [2.31, 1.398, 14.006], [7.605, 8.556, 17.664], [0.233, 0.455, 16.394], [9.173, 10.034, 19.128], [4.698, 6.362, 14.413], [6.693, 7.235, 16.613], [1.171, 1.752, 14.674], [1.355, 8.503, 16.8]]}, "run_times": ["melt and quench of 2 cells with the learned potential PET-MAD, 64 runs (165 atoms): 2,406 to 5,073 s each on 4 vCPUs (AMD EPYC, Intel Xeon).", "r²SCAN relaxation, 128 runs (165 atoms): 118 to 1,093 s each on 16 vCPUs (AMD EPYC, Intel Xeon).", "HSE06 single point, 4 runs (165 atoms): 463 to 652 s each on 16 vCPUs (AMD EPYC, Intel Xeon)."]}